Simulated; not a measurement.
{"formula": "MoRh", "space_group": "Pmma", "property": "relaxed structure and formation energy", "method": {"name": "r²SCAN", "program": "dft", "known_error": "On alloys and other crystals with few anions or none in our tests, it missed measured formation enthalpies by 0.05 eV per atom and volumes by 1.5% on average."}, "notes": ["A learned potential took the relaxation's first steps, and DFT finished it. No distortion of lower symmetry was looked for, except any that an order of spins or orbitals brings, so the crystal may be unstable against one.", "The hull is built from a list of measured and predicted phases of these elements, in the same method. Most of those were relaxed by a learned potential and then loosely by DFT, which in a few left the potential's cell as it was.", "In our tests the cohesive energies of 22 transition metals missed by 0.4 eV per atom on average, and a compound carries its elements' errors in proportion.", "The states at the Fermi level are averaged over about 0.1 eV.", "The formation energy is relative to bcc Mo and fcc Rh."], "structure": {"cell": {"a": 4.406, "b": 2.734, "c": 4.807}, "sites": [["Mo", "2e", 0.25, 0, 0.1709], ["Rh", "2f", 0.25, 0.5, 0.6738]], "relaxed_in": "r²SCAN", "before_relaxation": {"source": "a calculated one from the Materials Project", "space_group": "Pmma", "cell": {"a": 4.416, "b": 2.735, "c": 4.813}, "sites": [["Mo", "2e", 0.25, 0, 0.1709], ["Rh", "2f", 0.25, 0.5, 0.6734]]}}, "values": {"formation_energy_eV_per_atom": -0.192, "energy_above_hull_meV_per_atom": 0, "cohesive_energy_eV_per_atom": 5.73, "band_gap_eV": 0.0, "states_at_fermi_level_per_eV_per_atom": 0.74, "unenhanced_sommerfeld_coefficient_mJ_per_K2_per_mol_of_atoms": 1.75, "density_g_per_cm3": 11.4, "volume_Å3_per_atom": 14.48, "magnetic_order": "none", "dimensions_of_bonding": 3, "is_polar": false, "nearest_neighbours_Å": {"Mo–Rh": 2.7}, "neighbours": {"Mo": "8 Rh (4 at 2.70, 2 at 2.75 and 2 at 2.78 Å) and 4 Mo (2 at 2.73 and 2 at 2.75 Å) [anticuboctahedron]", "Rh": "8 Mo (4 at 2.70, 2 at 2.75 and 2 at 2.78 Å) and 4 Rh (2 at 2.73 and 2 at 2.76 Å) [anticuboctahedron]"}, "lowest_mixture_of_other_formulas": [{"formula": "MoRh2", "space_group": "Pnma", "share_of_atoms": 0.75, "formation_energy_eV_per_atom": -0.256, "structure_is_from": "Alexandria"}, {"formula": "Mo", "share_of_atoms": 0.25}], "energy_above_that_mixture_meV_per_atom": 0}, "measured": ["Measured on RhMo (phase not stated): band gap 0 eV (a metal, no gap)."], "notes_on_the_results": {"notes": ["Learned potentials relaxed some other structures of this formula and put them higher, and DFT didn't calculate them. The nearest is in space group P-6m2, and is estimated to lie about 95 meV per atom higher.", "The relaxed crystal is itself among the listed phases, one from the Materials Project, and the Materials Project or the COD lists a sample in its space group.", "No lower state came from starting with parallel or opposed spins."]}, "run_times": {"relaxation_and_ground_state": ["r²SCAN single point, 17 runs: from 6 s (4 atoms, 540 k-points, light settings) to 77 s (4 atoms, 540 k-points, spin-polarised, light settings) on 4 vCPUs, summing to 10 min.", "r²SCAN relaxation (4 atoms, 648 k-points, 5 steps): 36 s on 4 vCPUs (AMD EPYC).", "r²SCAN relaxation (4 atoms, 3,520 k-points, 7 steps): 45 s on 16 vCPUs (Intel Xeon).", "r²SCAN single point with band energies (4 atoms, 720 k-points, bands at 569 k-points): 19 s on 4 vCPUs (AMD EPYC).", "Together these used 57 vCPU-minutes."]}}